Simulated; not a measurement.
{"formula": "MnO", "space_group": "Fm-3m", "property": "the electronic and static permittivities, Born charges and optical vibrations at Γ", "method": {"name": "a repeat of the dielectric response, starting from the crystal as relaxed in r²SCAN+U (U = 1.7 eV on Mn)", "program": "VASP 6.6.1", "run_in": "PBEsol+U", "the_first_calculation_was_run_in": "PBEsol+U", "as_run": ["VASP calculated the response to a field by perturbation theory, and the vibrations at Γ from displacements in PBEsol+U, for the crystal as our DFT code relaxed it, in its magnetic order and averaged over that order's domains."], "by_quantity": ["birefringence: PBEsol+U, of the electrons alone, at long wavelengths, on the crystal relaxed again in that; in size", "electronic permittivity, static permittivity: PBEsol+U, on the crystal relaxed again in that", "refractive index: PBEsol+U, of the electrons alone, at long wavelengths, on the crystal relaxed again in that"], "the_first_calculation_in_general": "Perturbation theory gives the electronic permittivity and Born charges, without dispersion corrections. Where it can't take the ground state's functional, the crystal is relaxed in another. Harmonic vibrations give the ions' part. Against measurements, r²SCAN's electronic permittivity was typically 5% off (HSE06's 2%), at worst 31% high or 66% low, and the top frequency 3%. Across 120 crystals, r²SCAN's static permittivity was typically 4% off below 20, and 21% above. Our DFT code gives the electrons' response and force constants. A repeat uses VASP. Our own scripts take slopes where VASP gives only forces or Berry phases, impose symmetry and sum rules, find the modes, and apply Gonze and Lee's formulas.", "caveats": ["VASP's response to a field is on a fixed k-mesh, and unlike our DFT code's has no test of its own error."]}, "notes": ["VASP calculated the response to a field by perturbation theory, and the vibrations at Γ from displacements in PBEsol+U, for the crystal as our DFT code relaxed it, in its magnetic order and averaged over that order's domains.", "VASP's response to a field is on a fixed k-mesh, and unlike our DFT code's has no test of its own error."], "values": {"electronic_permittivity": 5.27, "static_permittivity": 20.8, "refractive_index": 2.296, "birefringence": 0, "lowest_optical_vibration_at_Γ_in_cm⁻¹": 255, "highest_vibration_at_Γ_without_the_longitudinal_shift_in_cm⁻¹": 255, "highest_vibration_at_Γ_with_the_longitudinal_shift_in_cm⁻¹": 507}, "structure": {"cell": {"a": 4.442}, "sites": [["Mn", "4a", 0, 0, 0], ["O", "4b", 0.5, 0.5, 0.5]], "relaxed_in": "r²SCAN+U (U = 1.7 eV on Mn)", "starting_structure": "a measured one from the Crystallography Open Database"}, "notes_on_the_results": {"notes": ["Electronic permittivity ε∞, with the ions held: 5.27. Well below the gap and above the vibrations, the mean gives a refractive index of 2.296.", "Born charges in e, as means over directions: Mn +2.37, O −2.37.", "Static permittivity, with the ions free and the cell held: 20.8. The ions' part comes from the vibration at 255 cm⁻¹, whose kinetic energy is 77% O and 23% Mn.", "Optical vibrations at Γ, without the longitudinal shift, in cm⁻¹: 255* (×3). Those marked * are infrared-active. With the field that a long polar wave brings, the highest frequency in any direction is 507 cm⁻¹."]}, "run_times": {"this_calculation": ["VASP, PBEsol+U DFPT permittivity and Born charges with their ground state (4 atoms, 864 k-points, spin-polarised): 5.7 min on 16 vCPUs (AMD EPYC).", "VASP, PBEsol+U forces in one displaced cell for Γ phonons, 2 runs (4 atoms, 432 k-points, spin-polarised): 30 to 44 s each on 16 vCPUs (AMD EPYC).", "Together these used 1.8 vCPU-hours."]}}